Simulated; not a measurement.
{"formula": "Ba2ZnSn7", "space_group": "P-4m2", "property": "electric field gradients and quadrupole couplings", "method": {"name": "r²SCAN", "program": "dft", "known_error": "In our tests on 74 crystals, 83 quadrupole couplings of various elements lay typically 10% from the measured ones, and within 25% four times in five, though small ones can be far off."}, "notes": ["Spin–orbit coupling is left out, which can move the gradients at and beside Sn. In our tests it moved some heavy elements' by next to nothing, and Bi's in Bi₂Se₃ by over half.", "The remaining notes are on the crystal's structure and ground state.", "r²SCAN puts grey tin, the reference for Sn, about 0.1 eV per atom too far below white tin, the metal (against the real difference in Mehl et al., arXiv:2010.07168). So a metal's formation energy can be about 0.1 eV too high for each Sn atom, as our fit to measured intermetallics also finds, with a wide scatter. That changes its energy above the hull only where elemental Sn is a competing phase."], "caution": "Some of these results are doubtful; see the notes after them.", "values": {"sites": null}, "structure": {"cell": {"a": 5.468, "c": 10.48}, "sites": [["Ba", "2g", 0, 0.5, 0.2434], ["Zn", "1a", 0, 0, 0], ["Sn", "1b", 0.5, 0.5, 0], ["Sn", "1c", 0.5, 0.5, 0.5], ["Sn", "1d", 0, 0, 0.5], ["Sn", "2g", 0, 0.5, 0.6136], ["Sn", "2g", 0, 0.5, 0.8904]], "relaxed_in": "r²SCAN", "starting_structure": "a calculated one from the Alexandria database"}, "ground_state": {"method": "r²SCAN", "program": "dft", "energy_above_hull_meV_per_atom": 112, "magnetic_order": "none"}, "notes_on_the_results": {"notes": ["The gradients are for atoms at rest. Vzz is the tensor's principal value of largest size, in 10²¹ V/m², and η its asymmetry. C_Q is the size of eQVzz/h, for ⁶⁷Zn, which has spin 5/2 and Q = +122 mb (Stone, IAEA, INDC(NDS)-0833, 2021). A site's number counts its element's sites in the structure's order. None is given as a value, since a gradient at Zn didn't settle.", "The gradient at Zn didn't settle, since its Vzz of about +0.49 changes by 0.14 on a coarser mesh of k-points.", "Vzz at other sites: Ba −4.05, Sn1 −17.4, Sn2 −16.5, Sn3 −15.8, Sn4 −4.26, Sn5 −7.96.", "At another element's site that isn't called unsure, a coarser mesh of k-points may change the gradient by up to a quarter, or by 0.04 × 10²¹ V/m² where it is small.", "The remaining notes are on the crystal's structure and ground state.", "The crystal's relaxation moved far from the starting structure."]}, "run_times": {"this_property": ["r²SCAN single point with electric field gradients, 2 runs (10 atoms): 13 s (576 k-points) and 34 s (1,280 k-points) on 16 vCPUs (Intel Xeon)."]}}